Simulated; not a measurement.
{"series": "Responses to fields and strains: GaN with n Mg on cation sites and n Zr on cation sites, in a cell of 48 formula units, as a film at -2% strain", "what_changes": "the number n", "about": "These values are gathered from the members' own records, and the series may have further members that aren't given here. A pair of members is compared in the methods that have both. The methods disagree on it if two put it in opposite orders, each by more than any stated margin, and it's otherwise too close to tell if one is within that margin. Signs are counted likewise. A percentage is null where the mean size is within the margin. Agreement between methods doesn't show that they're right.", "quantities": [{"quantity": "the wurtzite phase's static permittivity along c", "methods_and_checks": ["DFT, for one domain at 0 K, from structures that the learned potential PET-MAD proposed. Each functional has its own relaxations. Against measurements, the static permittivity of stress-free cells in r²SCAN+rVV10 had errors of +0 to +1% (2 values) in GaN."], "members": [{"member": "n = 0 (Ga48N48)", "r²SCAN+rVV10": 10.3, "r²SCAN": 10.4, "PBEsol": 10.91, "LDA": 10.45}, {"member": "n = 4 (Ga40Mg4Zr4N48)", "r²SCAN+rVV10": 11.7, "r²SCAN": 11.79, "PBEsol": 12.46, "LDA": 12.03}, {"member": "n = 8 (Ga32Mg8Zr8N48)", "r²SCAN+rVV10": 12.44, "r²SCAN": 12.44, "PBEsol": 13.14, "LDA": 12.93}], "agreement": {"margin": 0.05, "all methods": {"on_each_member's_sign": {"agree": 3, "disagree": 0}, "on_each_pair's_order": {"agree": 3, "disagree": 0}}, "r²SCAN against r²SCAN+rVV10": {"on_each_member's_sign": {"agree": 3, "disagree": 0}, "on_each_pair's_order": {"agree": 3, "disagree": 0}, "mean_difference": 0.0633, "mean_absolute_difference_as_percent_of_the_mean_size": 0.6, "mean_absolute_difference_in_changes_between_members_as_percent_of_their_mean_size": 4.7}, "PBEsol against r²SCAN+rVV10": {"on_each_member's_sign": {"agree": 3, "disagree": 0}, "on_each_pair's_order": {"agree": 3, "disagree": 0}, "mean_difference": 0.69, "mean_absolute_difference_as_percent_of_the_mean_size": 6.0, "mean_absolute_difference_in_changes_between_members_as_percent_of_their_mean_size": 7.0}, "LDA against r²SCAN+rVV10": {"on_each_member's_sign": {"agree": 3, "disagree": 0}, "on_each_pair's_order": {"agree": 3, "disagree": 0}, "mean_difference": 0.323, "mean_absolute_difference_as_percent_of_the_mean_size": 2.8, "mean_absolute_difference_in_changes_between_members_as_percent_of_their_mean_size": 15.9}}}, {"quantity": "the wurtzite phase's e33, in C/m²", "methods_and_checks": ["DFT, for one domain at 0 K, from structures that the learned potential PET-MAD proposed. Each functional has its own relaxations. This quantity wasn't checked against measurements in GaN."], "members": [{"member": "n = 0 (Ga48N48)", "r²SCAN+rVV10": 0.59, "r²SCAN": 0.52, "PBEsol": 0.55, "LDA": 0.62}, {"member": "n = 4 (Ga40Mg4Zr4N48)", "r²SCAN+rVV10": 0.92, "r²SCAN": 0.85, "PBEsol": 0.9, "LDA": 0.99}, {"member": "n = 8 (Ga32Mg8Zr8N48)", "r²SCAN+rVV10": 1.26, "r²SCAN": 1.15, "PBEsol": 1.19, "LDA": 1.37}], "agreement": {"margin": 0.015, "all methods": {"on_each_member's_sign": {"agree": 3, "disagree": 0}, "on_each_pair's_order": {"agree": 3, "disagree": 0}}, "r²SCAN against r²SCAN+rVV10": {"on_each_member's_sign": {"agree": 3, "disagree": 0}, "on_each_pair's_order": {"agree": 3, "disagree": 0}, "mean_difference": -0.0833, "mean_absolute_difference_as_percent_of_the_mean_size": 9.0, "mean_absolute_difference_in_changes_between_members_as_percent_of_their_mean_size": 6.0}, "PBEsol against r²SCAN+rVV10": {"on_each_member's_sign": {"agree": 3, "disagree": 0}, "on_each_pair's_order": {"agree": 3, "disagree": 0}, "mean_difference": -0.0433, "mean_absolute_difference_as_percent_of_the_mean_size": 4.7, "mean_absolute_difference_in_changes_between_members_as_percent_of_their_mean_size": 7.5}, "LDA against r²SCAN+rVV10": {"on_each_member's_sign": {"agree": 3, "disagree": 0}, "on_each_pair's_order": {"agree": 3, "disagree": 0}, "mean_difference": 0.07, "mean_absolute_difference_as_percent_of_the_mean_size": 7.6, "mean_absolute_difference_in_changes_between_members_as_percent_of_their_mean_size": 11.9}}}, {"quantity": "the wurtzite phase's d33 with its plane clamped, in pm/V", "methods_and_checks": ["DFT, for one domain at 0 K, from structures that the learned potential PET-MAD proposed. Each functional has its own relaxations. This quantity wasn't checked against measurements in GaN."], "members": [{"member": "n = 0 (Ga48N48)", "r²SCAN+rVV10": 1.31, "r²SCAN": 1.17, "PBEsol": 1.29, "LDA": 1.35}, {"member": "n = 4 (Ga40Mg4Zr4N48)", "r²SCAN+rVV10": 2.55, "r²SCAN": 2.38, "PBEsol": 2.65, "LDA": 2.72}, {"member": "n = 8 (Ga32Mg8Zr8N48)", "r²SCAN+rVV10": 4.35, "r²SCAN": 3.97, "PBEsol": 4.35, "LDA": 4.78}], "agreement": {"margin": 0.05, "all methods": {"on_each_member's_sign": {"agree": 3, "disagree": 0}, "on_each_pair's_order": {"agree": 3, "disagree": 0}}, "r²SCAN against r²SCAN+rVV10": {"on_each_member's_sign": {"agree": 3, "disagree": 0}, "on_each_pair's_order": {"agree": 3, "disagree": 0}, "mean_difference": -0.23, "mean_absolute_difference_as_percent_of_the_mean_size": 8.4, "mean_absolute_difference_in_changes_between_members_as_percent_of_their_mean_size": 7.9}, "PBEsol against r²SCAN+rVV10": {"on_each_member's_sign": {"agree": 3, "disagree": 0}, "on_each_pair's_order": {"agree": 3, "disagree": 0}, "mean_difference": 0.0267, "mean_absolute_difference_as_percent_of_the_mean_size": 1.5, "mean_absolute_difference_in_changes_between_members_as_percent_of_their_mean_size": 3.9}, "LDA against r²SCAN+rVV10": {"on_each_member's_sign": {"agree": 3, "disagree": 0}, "on_each_pair's_order": {"agree": 3, "disagree": 0}, "mean_difference": 0.213, "mean_absolute_difference_as_percent_of_the_mean_size": 7.8, "mean_absolute_difference_in_changes_between_members_as_percent_of_their_mean_size": 12.8}}}, {"quantity": "the wurtzite phase's thickness coupling kt², in %", "methods_and_checks": ["DFT, for one domain at 0 K, from structures that the learned potential PET-MAD proposed. Each functional has its own relaxations. This quantity wasn't checked against measurements in GaN."], "members": [{"member": "n = 0 (Ga48N48)", "r²SCAN+rVV10": 0.8, "r²SCAN": 0.7, "PBEsol": 0.7, "LDA": 0.9}, {"member": "n = 4 (Ga40Mg4Zr4N48)", "r²SCAN+rVV10": 2.2, "r²SCAN": 1.9, "PBEsol": 2.1, "LDA": 2.5}, {"member": "n = 8 (Ga32Mg8Zr8N48)", "r²SCAN+rVV10": 4.7, "r²SCAN": 4.0, "PBEsol": 4.3, "LDA": 5.4}], "agreement": {"margin": 0.15, "all methods": {"on_each_member's_sign": {"agree": 3, "disagree": 0}, "on_each_pair's_order": {"agree": 3, "disagree": 0}}, "r²SCAN against r²SCAN+rVV10": {"on_each_member's_sign": {"agree": 3, "disagree": 0}, "on_each_pair's_order": {"agree": 3, "disagree": 0}, "mean_difference": -0.367, "mean_absolute_difference_as_percent_of_the_mean_size": 14.3, "mean_absolute_difference_in_changes_between_members_as_percent_of_their_mean_size": 15.4}, "PBEsol against r²SCAN+rVV10": {"on_each_member's_sign": {"agree": 3, "disagree": 0}, "on_each_pair's_order": {"agree": 3, "disagree": 0}, "mean_difference": -0.2, "mean_absolute_difference_as_percent_of_the_mean_size": 7.8, "mean_absolute_difference_in_changes_between_members_as_percent_of_their_mean_size": 7.7}, "LDA against r²SCAN+rVV10": {"on_each_member's_sign": {"agree": 3, "disagree": 0}, "on_each_pair's_order": {"agree": 3, "disagree": 0}, "mean_difference": 0.367, "mean_absolute_difference_as_percent_of_the_mean_size": 14.3, "mean_absolute_difference_in_changes_between_members_as_percent_of_their_mean_size": 15.4}}}, {"quantity": "the wurtzite phase's C33, in GPa", "methods_and_checks": ["DFT, for one domain at 0 K, from structures that the learned potential PET-MAD proposed. Each functional has its own relaxations. Against measurements, the stiffness of stress-free cells in r²SCAN+rVV10 had errors of −2 to +5% (5 values) in GaN."], "members": [{"member": "n = 0 (Ga48N48)", "r²SCAN+rVV10": 449.0, "r²SCAN": 443.0, "PBEsol": 425.0, "LDA": 455.0}, {"member": "n = 4 (Ga40Mg4Zr4N48)", "r²SCAN+rVV10": 362.0, "r²SCAN": 358.0, "PBEsol": 341.0, "LDA": 364.0}, {"member": "n = 8 (Ga32Mg8Zr8N48)", "r²SCAN+rVV10": 290.0, "r²SCAN": 289.0, "PBEsol": 274.0, "LDA": 287.0}], "agreement": {"margin": 1.5, "all methods": {"on_each_member's_sign": {"agree": 3, "disagree": 0}, "on_each_pair's_order": {"agree": 3, "disagree": 0}}, "r²SCAN against r²SCAN+rVV10": {"on_each_member's_sign": {"agree": 3, "disagree": 0}, "on_each_pair's_order": {"agree": 3, "disagree": 0}, "mean_difference": -3.67, "mean_absolute_difference_as_percent_of_the_mean_size": 1.0, "mean_absolute_difference_in_changes_between_members_as_percent_of_their_mean_size": 3.1}, "PBEsol against r²SCAN+rVV10": {"on_each_member's_sign": {"agree": 3, "disagree": 0}, "on_each_pair's_order": {"agree": 3, "disagree": 0}, "mean_difference": -20.3, "mean_absolute_difference_as_percent_of_the_mean_size": 5.5, "mean_absolute_difference_in_changes_between_members_as_percent_of_their_mean_size": 5.0}, "LDA against r²SCAN+rVV10": {"on_each_member's_sign": {"agree": 3, "disagree": 0}, "on_each_pair's_order": {"agree": 3, "disagree": 0}, "mean_difference": 1.67, "mean_absolute_difference_as_percent_of_the_mean_size": 1.0, "mean_absolute_difference_in_changes_between_members_as_percent_of_their_mean_size": 5.7}}}]}